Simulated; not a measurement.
{"formula": "Cu2HfIn", "space_group": "Fm-3m", "property": "Bader charges", "method": {"name": "r²SCAN, with Bader's analysis of the density", "program": "our DFT code", "known_error": "In our tests on over 100 crystals, our DFT code's and VASP's mean charges of an element differed by 0.01 e in the median, and by about 0.3 e at most, in perchlorates, where our DFT code's match a calculation with all the electrons."}, "notes": ["A Bader charge is not an oxidation state: in a salt it's usually smaller, and in an alloy it also counts how the atoms share the space.", "Our own script averages the atoms' charges, and gives any maximum of the density on a bond between two like atoms of a non-metal or metalloid to those atoms.", "Electrons between the atoms, as in an electride, count as an atom's unless the density has a maximum there.", "The values leave out spin–orbit coupling."], "structure": {"cell": {"a": 6.349}, "sites": [["Cu", "8c", 0.25, 0.25, 0.25], ["Hf", "4a", 0, 0, 0], ["In", "4b", 0.5, 0.5, 0.5]], "relaxed_in": "r²SCAN", "starting_structure": "a calculated one from the Materials Project"}, "values": {"mean_charges_e": {"Cu": -0.72, "Hf": 1.47, "In": -0.03}, "mean_basin_volumes_Å3": {"Cu": 15.6, "Hf": 14.5, "In": 18.4}}, "ground_state": {"method": "r²SCAN", "program": "our DFT code", "energy_above_hull_meV_per_atom": 0, "magnetic_order": "none"}, "run_times": {"this_property": ["Our DFT code, r²SCAN single point with Bader charges (4 atoms, 15×15×15 k-mesh): 5 s on 4 vCPUs (AMD EPYC)."]}}